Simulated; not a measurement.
{"material": "amorphous Ta₆₈B₃₂", "nominal_atomic_percent": {"B": 32.0, "Ta": 68.0}, "how_its_cells_were_made": "The learned potential PET-MAD-S 1.6 cooled 6 melts of about 100 atoms (starting temperature 4500 K) at 120 K/ps, with its pressure corrected to DFT's, to 45% of their starting temperature, and then to 300 K in a few ps. VASP, in r²SCAN at one k-point, without spin, then relaxed each glass's atoms and volume at 0 K. So fast a quench leaves more disorder than a real glass has, and the composition may really crystallise or unmix.", "cell": "Number 1 of 6. One cell's values scatter about the glass's.", "atoms_in_the_cell": {"B": 32, "Ta": 68}, "structure": {"method": "A learned potential's quench, relaxed in r²SCAN by VASP.", "cubic_cell_side_angstrom": 11.296, "positions_angstrom": {"B": [[0.32, 3.78, 8.45], [7.19, 7.97, 0.15], [9.33, 0.79, 10.04], [2.66, 6.56, 0.62], [7.99, 4.35, 8.22], [6.2, 0.68, 9.6], [2.41, 9.03, 9.1], [4.25, 2.59, 5.77], [10.99, 0.9, 10.11], [7.27, 4.88, 3.03], [7.59, 4.12, 4.55], [8.22, 3.64, 0.13], [5.17, 5.13, 10.27], [1.36, 5.56, 1.18], [10.29, 8.32, 1.2], [7.9, 10.48, 1.17], [3.47, 11.17, 0.27], [8.54, 8.89, 0.92], [11.15, 10.72, 6.67], [6.29, 7.86, 6.99], [10.3, 9.13, 6.63], [4.07, 10.6, 6.31], [7.23, 10.1, 4.48], [7.0, 1.01, 6.36], [5.52, 6.84, 5.87], [2.83, 9.38, 5.75], [2.82, 1.29, 8.85], [9.59, 7.36, 3.77], [10.55, 3.04, 4.12], [3.4, 10.45, 1.81], [3.31, 1.05, 5.8], [4.85, 10.34, 2.91]], "Ta": [[1.01, 5.3, 10.2], [9.57, 3.29, 9.61], [8.28, 6.72, 1.89], [5.68, 6.36, 3.64], [3.99, 4.98, 5.79], [6.47, 10.18, 7.21], [10.29, 10.22, 8.81], [10.15, 5.18, 0.58], [6.35, 3.32, 6.63], [8.6, 2.17, 5.07], [10.04, 5.79, 8.5], [1.58, 11.01, 10.23], [4.67, 1.25, 2.06], [3.32, 8.85, 11.27], [0.58, 1.37, 5.21], [3.59, 8.25, 2.6], [3.74, 3.86, 8.76], [2.04, 10.87, 7.33], [9.56, 5.13, 3.95], [10.68, 6.89, 5.78], [7.51, 1.37, 0.15], [10.18, 10.58, 0.42], [0.51, 9.5, 4.88], [2.85, 10.87, 4.02], [8.06, 1.33, 8.19], [7.79, 10.18, 10.05], [0.67, 8.08, 7.99], [1.04, 9.59, 1.97], [7.78, 8.03, 5.02], [5.14, 6.78, 0.7], [7.86, 5.65, 6.27], [5.61, 10.34, 0.52], [6.01, 8.16, 9.45], [9.03, 10.87, 5.78], [10.51, 0.84, 3.04], [1.56, 5.55, 7.33], [5.8, 5.78, 8.06], [1.87, 1.13, 1.5], [9.38, 9.46, 3.05], [5.08, 9.01, 4.94], [3.09, 5.36, 2.88], [10.32, 2.16, 0.6], [5.45, 0.66, 4.8], [1.1, 4.64, 4.78], [10.96, 1.42, 7.89], [9.4, 7.84, 10.38], [3.35, 4.22, 0.35], [4.3, 1.68, 10.63], [2.34, 7.27, 5.0], [8.58, 3.17, 2.42], [8.56, 8.1, 7.74], [10.36, 3.83, 6.51], [3.91, 8.2, 7.35], [1.36, 2.57, 10.18], [7.64, 5.7, 10.3], [0.33, 6.95, 2.8], [6.64, 8.84, 2.52], [4.26, 10.49, 9.24], [0.77, 8.1, 10.87], [2.08, 2.72, 6.94], [5.61, 3.38, 3.87], [7.44, 0.55, 2.89], [2.91, 2.55, 3.88], [0.59, 3.69, 2.25], [3.32, 6.57, 9.56], [4.88, 1.29, 7.67], [6.44, 3.23, 9.56], [6.12, 4.09, 1.1]]}}, "density": {"method": "The volume that VASP's r²SCAN gave after the learned potential's quench.", "known_error": "Against 31 measured amorphous metals it was 3% high on average, and its root-mean-square error in a change was 9%.", "g_per_cm3": 14.6}, "resistivity": {"method": "Calculated by the Kubo–Greenwood formula, in r²SCAN without spin, by our plane-wave PAW DFT code, at 500 eV on a shifted 3×3×3 mesh. The formula's delta function is broadened to a half-width of 0.1 eV at 1/e of its height. The conductivity is averaged over the axes. The structure is VASP's relaxed one, with no thermal motion, so the temperature enters only by the Fermi function. Spin–orbit coupling, localisation beyond the cell, and a real sample's impurities, voids and surfaces are left out.", "known_error": "It narrowly missed our bar on 93 measured amorphous metals with under 40% of Mn, Fe and Co. It was about 10% low on average, and the root-mean-square error of the logarithm was 26% (32% among films), against 53% for one constant. By a split made afterwards, the 71 that are based on transition metals give 21% against 28%, with 83% of clearly different pairs in the right order, where our bar is 85%. All ten that measure over 300 µΩ cm came out at 0.4 to 0.7 of that. Only one of the 93 held nitrogen, and none was a boride or phosphide of an early transition metal.", "at_300_k_microohm_cm": 174.0, "at_other_broadenings_microohm_cm": {"0.05 eV": 176.0, "0.2 eV": 174.0, "0.4 eV": 174.0}, "notes_on_the_results": {"cautions": ["Among the checked alloys that were calculated at 100 to 200 µΩ cm, one constant did as well as this method (22%), so a small difference from another such alloy may not be real."]}}, "density_of_states": {"method": "Our sums over the same levels, in r²SCAN without spin, by our plane-wave PAW DFT code, each broadened by exp(−x²/s²) with s = 0.15 eV, and counting both spins.", "known_error": "It wasn't checked against measurements. A measured Sommerfeld coefficient is larger than the bare one, by the electrons' coupling to vibrations and spins.", "at_the_fermi_level_per_ev_and_atom": 0.51}, "run_times": ["r²SCAN ground state and Kubo–Greenwood sums in our DFT code (100 atoms): 176 s on 16 vCPUs (AMD EPYC)."]}